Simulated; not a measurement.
{"formula": "BaYSe2F", "space_group": "P4/mmm", "property": "phonon spectrum", "method": {"name": "harmonic phonons by finite displacements in r²SCAN+rVV10", "program": "The DFT code for the forces and phonopy 4.13 for the interpolation, with our own scripts for the force constants and sums", "known_error": "In our tests of r²SCAN on insulators without moments, the highest optical frequency at Γ, without any longitudinal shift, was typically 1.3% from the measured one (91 crystals) and the entropy at 298 K 1.2% (62), with nine in ten within about 6 and 4%, but one soft polar mode was 30% too low."}, "notes": ["The force constants are from frozen waves at 10 distinct wavevectors, on a superlattice that is at least 17 Å across.", "The LO–TO splitting is from Born charges and ε∞ found by perturbation theory with r²SCAN.", "The optical frequencies at Γ are without the shift of the longitudinal modes.", "The sums over the modes are given whether or not the crystal survives to each temperature, and leave out anharmonicity and thermal expansion.", "An instability between the calculated wavevectors could be missed, as could a weak one to a uniform strain.", "The Debye temperature is that of a Debye spectrum with the same mean frequency, and can lie far from the usual one, which rests on the sound waves.", "The dispersion's lines are in the reciprocal axes of the conventional cell, and run from Γ up to the wave that doubles the primitive cell. A point with * is interpolated, which is least sure for the lowest branches, and can make a real mode imaginary. At ζ = 0 the longitudinal modes have their shift for that direction.", "The remaining notes are on the crystal's structure and ground state.", "The gap in r²SCAN+rVV10 is typically 20 to 30% too narrow, by our tests."], "values": {"has_imaginary_modes": false, "highest_frequency_cm-1": 527, "optical_frequencies_at_gamma_cm-1": [45, 45, 52, 62, 81, 81, 87, 125, 125, 224, 224, 441], "highest_longitudinal_frequency_at_gamma_cm-1": 493, "frequencies_at_zone_boundary_cm-1": {"A": [17, 17, 21, 61, 61, 82, 114, 147, 147, 185, 188, 188, 218, 262, 503], "X": [43, 45, 50, 51, 66, 80, 85, 89, 100, 122, 122, 219, 222, 224, 441], "Z": [44, 44, 59, 59, 82, 94, 94, 103, 110, 137, 137, 220, 220, 256, 527], "M": [45, 46, 46, 50, 68, 68, 81, 121, 121, 131, 186, 219, 219, 230, 442], "R": [48, 49, 55, 79, 82, 84, 88, 94, 134, 149, 188, 208, 219, 260, 511]}, "dispersion_cm-1": {"(ζ, 0, 0)": {"ζ = 0": [0, 0, 0, 45, 52, 57, 62, 81, 87, 97, 125, 160, 224, 275, 441], "ζ = 1/8*": [15, 17, 35, 47, 53, 62, 68, 82, 87, 99, 126, 162, 224, 273, 441], "ζ = 1/4*": [28, 31, 50, 55, 57, 62, 84, 86, 93, 103, 125, 172, 224, 265, 441], "ζ = 3/8*": [39, 40, 50, 54, 65, 73, 86, 87, 101, 116, 124, 192, 224, 247, 441], "ζ = 1/2": [43, 45, 50, 51, 66, 80, 85, 89, 100, 122, 122, 219, 222, 224, 441]}, "(ζ, ζ, 0)": {"ζ = 0": [0, 0, 0, 45, 52, 57, 62, 81, 87, 97, 125, 160, 224, 275, 441], "ζ = 1/8*": [21, 28, 45, 55, 56, 62, 69, 79, 87, 99, 137, 163, 221, 272, 441], "ζ = 1/4": [38, 39, 60, 61, 62, 67, 85, 89, 96, 111, 166, 175, 213, 263, 441], "ζ = 3/8*": [41, 49, 52, 56, 65, 66, 83, 112, 115, 127, 187, 197, 211, 247, 442], "ζ = 1/2": [45, 46, 46, 50, 68, 68, 81, 121, 121, 131, 186, 219, 219, 230, 442]}, "(0, 0, ζ)": {"ζ = 0": [0, 0, 0, 45, 45, 52, 77, 81, 81, 125, 125, 127, 224, 224, 493], "ζ = 1/8*": [19, 19, 44, 49, 49, 58, 83, 83, 105, 126, 126, 136, 224, 224, 500], "ζ = 1/4*": [29, 29, 57, 57, 70, 71, 88, 88, 118, 129, 129, 188, 223, 223, 515], "ζ = 3/8*": [38, 38, 60, 60, 80, 91, 93, 93, 116, 134, 134, 221, 221, 237, 525], "ζ = 1/2": [44, 44, 59, 59, 82, 94, 94, 103, 110, 137, 137, 220, 220, 256, 527]}}, "density_of_states": {"bin_width_cm-1": 40, "percent_of_modes": [5, 33, 18, 13, 8, 13, 4, 0, 0, 0, 0, 3, 4, 0]}, "mean_frequency_cm-1": 141, "mean_frequency_by_element_cm-1": {"Ba": 61, "Y": 175, "Se": 118, "F": 233}, "debye_temperature_of_the_mean_frequency_K": 270, "widest_gap_cm-1": 166, "branch_groups": [{"branches": 14, "range_cm-1": [0, 275], "kinetic_energy_percent": {"Se": 43, "Ba": 21, "Y": 21, "F": 15}}, {"branches": 1, "range_cm-1": [441, 527], "kinetic_energy_percent": {"F": 92}}], "zero_point_energy_meV_per_atom": 26.2, "vibrational_free_energy_meV_per_atom": {"50 K": 25, "100 K": 18, "200 K": -9, "298 K": -47, "600 K": -206, "1000 K": -477}, "vibrational_entropy_J_per_K_mol_atoms": {"50 K": 7.8, "100 K": 18.2, "200 K": 32.4, "298 K": 41.6, "600 K": 58.5, "1000 K": 71.1}, "isochoric_heat_capacity_J_per_K_mol_atoms": {"50 K": 11.6, "100 K": 18.2, "200 K": 22.3, "298 K": 23.6, "600 K": 24.6, "1000 K": 24.8}, "isochoric_specific_heat_at_298_K_J_per_g_K": 0.293, "mean_on_site_force_constant_N_per_m": {"Ba": 36, "Y": 192, "Se": 85, "F": 94}, "rms_displacement_along_one_axis_at_298_K_Å": {"Ba": 0.145, "Y": 0.08, "Se": 0.127, "F": 0.185}, "rms_displacement_along_one_axis_at_0_K_Å": {"Ba": 0.048, "Y": 0.037, "Se": 0.05, "F": 0.081}, "rms_displacement_by_axis_at_298_K_Å": {"Ba": {"c": 0.115, "perpendicular to c": 0.157}, "Y": {"c": 0.072, "perpendicular to c": 0.083}, "Se": {"c": 0.157, "perpendicular to c": 0.108}, "F": {"c": 0.075, "perpendicular to c": 0.22}}}, "structure": {"cell": {"a": 5.564, "c": 4.335}, "sites": [["Ba", "1a", 0, 0, 0], ["Y", "1d", 0.5, 0.5, 0.5], ["Se", "2e", 0, 0.5, 0.5], ["F", "1c", 0.5, 0.5, 0]], "relaxed_in": "r²SCAN+rVV10", "starting_structure": "a calculated one from the Alexandria database"}, "ground_state": {"method": "r²SCAN+rVV10", "program": "dft", "energy_above_hull_meV_per_atom": 53, "magnetic_order": "none"}, "notes_on_the_results": {"notes": ["The zone's boundary is listed only where a wave doubles the cell. The softest mode there has 43% of its kinetic energy on Ba, 37% on Se and 20% on F. F moves furthest."]}, "run_times": {"this_property": ["r²SCAN+rVV10 single point, 9 runs (5 atoms, 256 k-points): 9 to 24 s each on 4 vCPUs (Intel Xeon), summing to 3.1 min.", "r²SCAN+rVV10 single point, 27 runs: from 8 s (10 atoms, 128 k-points) to 97 s (20 atoms, 64 k-points) on 16 vCPUs (Intel Xeon), summing to 15 min.", "r²SCAN DFPT permittivity and Born charges with their ground state (5 atoms, 108 k-points, further k-points of its own for the field's response): 27 s on 4 vCPUs (Intel Xeon).", "phonopy, phonon spectrum and thermal properties from given force constants (5 atoms): 2 s on 4 vCPUs (AMD EPYC).", "phonopy, phonon density of states from given force constants (5 atoms): 3 s on 4 vCPUs (AMD EPYC).", "phonopy, phonon dispersion from given force constants (5 atoms): 2 s on 4 vCPUs (AMD EPYC).", "Together these used 4.3 vCPU-hours."]}}